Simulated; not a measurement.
{"formula": "LiMgIn2Br5", "space_group": "Cmc2_1", "property": "Bader charges", "method": {"name": "r²SCAN+rVV10, with Bader's analysis of the density", "program": "our DFT code", "known_error": "In our tests on over 100 crystals, our DFT code's and VASP's mean charges of an element differed by 0.01 e in the median, and by about 0.3 e at most, in perchlorates, where our DFT code's match a calculation with all the electrons."}, "notes": ["Sites are numbered by element in the order of the structure's list, and are given only where an element's atoms differ by 0.05 e or more.", "A Bader charge is not an oxidation state: in a salt it's usually smaller, and in an alloy it also counts how the atoms share the space.", "Our own script averages the atoms' charges, and gives any maximum of the density on a bond between two like atoms of a non-metal or metalloid to those atoms.", "The remaining notes are on the crystal's structure and ground state.", "The gap of a halide in r²SCAN+rVV10 is typically 25 to 35% too narrow, by our tests."], "structure": {"cell": {"a": 4.02, "b": 18.535, "c": 13.847}, "sites": [["Li", "4a", 0, 0.0575, 0], ["Mg", "4a", 0, 0.2921, 0.4224], ["In", "4a", 0, 0.3696, 0.1323], ["In", "4a", 0, 0.3955, 0.7702], ["Br", "4a", 0, 0.0039, 0.6568], ["Br", "4a", 0, 0.1488, 0.4438], ["Br", "4a", 0, 0.1911, 0.0539], ["Br", "4a", 0, 0.219, 0.7934], ["Br", "4a", 0, 0.4384, 0.3952]], "relaxed_in": "r²SCAN+rVV10", "starting_structure": "a calculated one from the Alexandria database"}, "values": {"mean_charges_e": {"Li": 0.89, "Mg": 1.72, "In": 0.74, "Br": -0.82}, "charges_of_unlike_sites_e": {"Br1": -0.75, "Br2": -0.77, "Br3": -0.87, "Br4": -0.83, "Br5": -0.87}, "mean_basin_volumes_Å3": {"Li": 3.8, "Mg": 6.1, "In": 29.6, "Br": 37.8}}, "ground_state": {"method": "r²SCAN+rVV10", "program": "our DFT code", "energy_above_hull_meV_per_atom": 35, "magnetic_order": "none"}, "run_times": {"this_property": ["Our DFT code, r²SCAN+rVV10 single point with Bader charges (18 atoms, 80 k-points): 26 s on 16 vCPUs (Intel Xeon)."]}}